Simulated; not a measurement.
{"formula": "TiFe", "space_group": "Pm-3m", "property": "sound speeds, the Debye temperature, and rough estimates of the thermal conductivity", "method": {"name": "Christoffel's equation for sound, starting from the crystal as relaxed in revTPSS", "program": "VASP 6.6.1", "run_in": "revTPSS", "by_quantity": ["Debye temperature, longitudinal speed of sound, transverse speed of sound: revTPSS, from the elastic constants"], "in_general": "The elastic constants, from strained cells in the ground state's own method, give the speeds and the Debye temperature. Cahill's model gives the conductivity of a glass, and Slack's formula a rough one for the crystal, with no scattering calculated and the anharmonicity guessed from Poisson's ratio. In our test on 51 measured crystals, with r²SCAN's elastic constants, Slack's was typically off by a factor of 2.6, either way. The ground state's own program gives the stresses. Our own scripts fit the elastic constants to them, and apply the published formulas."}, "values": {"longitudinal_sound_speed_of_a_polycrystal_in_km/s": 7.3, "shear_sound_speed_of_a_polycrystal_in_km/s": 4.11, "Debye_mean_of_the_sound_speeds_in_km/s": 4.54, "highest_sound_speed_in_any_direction_in_km/s": 7.87, "lowest_sound_speed_in_any_direction_in_km/s": 3.68, "acoustic_impedance_of_a_polycrystal_in_MRayl": 50.3, "Debye_temperature_from_the_elastic_constants_in_K": 582, "least_lattice_thermal_conductivity_at_300_K_by_Cahill's_model_in_W/(m_K)": 1.28, "lattice_thermal_conductivity_at_300_K_by_Slack's_formula_in_W/(m_K)": null}, "structure": {"cell": {"a": 2.923}, "sites": [["Ti", "1a", 0, 0, 0], ["Fe", "1b", 0.5, 0.5, 0.5]], "relaxed_in": "revTPSS", "starting_structure": "a measured one from the Crystallography Open Database"}, "notes_on_the_results": {"notes": ["Sound, from the elastic constants by VASP's revTPSS: in a polycrystal 7.30 km/s lengthwise and 4.11 in shear, from a bulk modulus of 213 GPa, a shear modulus of 116 GPa and a density of 6.90 g/cm³. Its acoustic impedance is 50.3 MRayl.", "The three waves' speeds in km/s are 7.87, 3.68 and 3.68 along a. Over all directions they range from 3.68 to 7.87.", "Debye temperature: 582 K, from a mean speed of 4.54 km/s, which is over the single crystal's directions and weights the slowest waves most.", "Cahill's model gives 1.28 W/(m K) at 300 K for the conductivity that its lattice would have as a glass, which is roughly the least that it could have.", "In revTPSS it is a metal, whose electrons carry and scatter heat, so Slack's estimate is left out."]}, "run_times": {"this_calculation": ["The learned potential PET-OMat, finite-difference Hessian to precondition DFT's relaxation, 2 runs (2 atoms): 1 s each on 4 vCPUs (Intel Xeon).", "VASP, revTPSS relaxation in a fixed cell for the elastic constants, 2 runs (2 atoms, 28×28×28 k-mesh, 1 step): 9.9 to 11 min each on 16 vCPUs (Intel Xeon).", "Together these used 5.6 vCPU-hours."]}}